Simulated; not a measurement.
{"formula": "Ra2MnNbO6", "space_group": "I4/mmm", "property": "effective masses", "method": {"name": "r²SCAN+U without spin–orbit coupling or phonons, as the bare bands' conductivity masses, averaged over each edge's carriers at 300 K", "program": "The DFT code and BoltzTraP2 26.3.1", "known_error": "We have no test on magnets, whose masses depend strongly on the functional and the U."}, "notes": ["A carrier's mass is the harmonic mean over directions.", "The distance to the next band is the least at one k-point, among the states within 0.1 eV of the edge.", "The moments are held in their order, which a real crystal may have lost at 300 K. Another order, even of nearly the same energy, can halve or double a heavy mass.", "Values are capped at 50 mₑ. A heavier mass is only rough, and the interpolation's noise can make it far too light.", "These masses can depend strongly on the U, and with the same U two codes differed by a quarter in one of our tests. Real carriers in such a crystal may hop as small polarons, which are left out.", "The remaining notes are on the crystal's structure and ground state.", "Nearly all the compounds of Ra from which the hull is built are copies of like elements' compounds, so a missing competing phase is likelier than usual.", "In our tests on oxides, the gap in r²SCAN with a U missed measured ones by 0.5 eV on average, and was about as often too wide as too narrow.", "r²SCAN+U can choose the wrong magnetic order, or give one to a crystal that really has none."], "caution": "Some of these results are doubtful; see the notes after them.", "values": {"electron_mass_mₑ": 0.5, "electron_masses_by_direction_mₑ": {"in the ab plane": 0.34, "along c": "over 50"}, "electron_density_of_states_mass_mₑ": 2.0, "effective_density_of_conduction_states_at_300_K_per_cm3": 7.1e+19, "distance_to_the_next_conduction_band_of_its_spin_eV": 1.44, "hole_mass_mₑ": 0.88, "hole_masses_by_direction_mₑ": {"in the ab plane": 2.9, "along c": 0.37}, "hole_density_of_states_mass_mₑ": 2.2, "effective_density_of_valence_states_at_300_K_per_cm3": 8.4e+19, "distance_to_the_next_valence_band_of_its_spin_eV": 0.48}, "structure": {"cell": {"a": 5.645, "c": 8.876}, "sites": [["Ra", "4d", 0, 0.5, 0.25], ["Mn", "2a", 0, 0, 0], ["Nb", "2b", 0, 0, 0.5], ["O", "4e", 0, 0, 0.2788], ["O", "8h", 0.245, 0.245, 0]], "relaxed_in": "r²SCAN+U (U = 1.7 eV on Mn)", "starting_structure": "a guess, made by putting other elements into another crystal's structure, with its cell estimated from like compounds, by learned potentials and a fit to DFT's volumes"}, "ground_state": {"method": "r²SCAN+U", "program": "dft", "energy_above_hull_meV_per_atom": 29, "magnetic_order": "antiferromagnetic"}, "notes_on_the_results": {"notes": ["Electrons: 0.34 mₑ in the ab plane and 720 along c, with a harmonic mean of 0.50. Their density-of-states mass, with all bands and valleys, is 2.01 mₑ. At the edge's own wavevector, the next band of its spin lies 1.54 eV higher. Among the states within 0.1 eV of the edge, that vertical distance falls to about 1.44 eV.", "The gap of these bands, 1.25 eV, is well under HSE06's, 2.67, but HSE06 can overstate the gaps of such compounds, so either may be the nearer.", "The magnetic cell is twice as large as the crystal's primitive cell. That folds the bands, so the next band can be the same one, brought from another wavevector.", "The remaining notes are on the crystal's structure and ground state.", "In rougher runs, whose k-points may differ, another magnetic order lies only 1.0 meV per Mn above the one that is given, and has a gap in r²SCAN+U that is about 0.7 eV wider."]}, "run_times": {"this_property": ["r²SCAN+U single point with band energies, 7 runs (20 atoms, 216 k-points, spin-polarised): from 16 s (bands at 1 k-point) to 2.1 min (bands at 254 k-points) on 16 vCPUs, summing to 9.7 min.", "BoltzTraP2, band interpolation and Boltzmann transport (20 atoms, 6 bands, 760 irreducible k-points): 29 s on 4 vCPUs (AMD EPYC).", "Together these used 2.6 vCPU-hours."]}}